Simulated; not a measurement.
{"formula": "BiFe(BO3)2", "space_group": "R-3", "property": "refractive index and optical absorption", "method": {"name": "r²SCAN+U by independent particles, moved to HSE06's gap, without excitons, local fields, phonons or spin–orbit coupling", "program": "dft", "known_error": "We have no test on magnets, and in our tests on 54 other crystals with direct gaps over 1.2 eV, it missed the refractive index measured below the gap by 3% on average."}, "notes": ["In a magnet one shift for all transitions is crude, and those within an ion's own shell, which colour many such crystals, are missing. If p, d or f levels of Bi form a band edge, spin–orbit coupling mixes them, which can brighten a weak or forbidden transition, though not one that parity forbids, and can shrink the spread between polarisations.", "Spin–orbit coupling, which is left out, narrows the band gap by an estimated 0.08 eV, and may move the onsets by as much.", "The onsets share the error of HSE06's gap. In our tests on 44 magnetic insulators of 3d metals, HSE06 missed the measured gap, mostly an edge of absorption, by 0.7 eV on average, and was usually too wide.", "The remaining notes are on the crystal's structure and ground state.", "In our tests on oxides, the gap in r²SCAN with a U missed measured ones by 0.5 eV on average, and was about as often too wide as too narrow.", "r²SCAN+U can choose the wrong magnetic order, or give one to a crystal that really has none."], "caution": "Some of these results are doubtful; see the notes after them.", "values": {"refractive_index_at_long_wavelengths": 2.09, "electronic_permittivity": 4.36, "refractive_index_at_589_nm": 2.17, "refractive_index_at_589_nm_by_polarisation": {"across c": 2.19, "along c": 2.12}, "birefringence_at_long_wavelengths": 0.072, "birefringence_at_589_nm": 0.074, "abbe_number": 16, "onset_of_direct_absorption_at_1_per_μm_eV": 3.28, "onset_above_band_gap_eV": 0.11, "onset_of_direct_absorption_at_10_per_μm_eV": 3.43, "direct_absorption_at_589_nm_per_μm": 0, "efficiency_of_an_ideal_solar_cell_0.5_μm_thick_by_direct_absorption_percent": 2.4}, "structure": {"cell": {"a": 4.875, "c": 15.823}, "sites": [["Bi", "3a", 0, 0, 0], ["Fe", "3b", 0, 0, 0.5], ["B", "6c", 0, 0, 0.2399], ["O", "18f", 0.0331, 0.4069, 0.9089]], "relaxed_in": "r²SCAN+U (U = 2.5 eV on Fe)", "starting_structure": "a calculated one, made by putting other elements into a structure from the Materials Project or the Crystallography Open Database and relaxing it with the learned potential PET-OMat"}, "ground_state": {"method": "r²SCAN+U", "program": "dft", "energy_above_hull_meV_per_atom": 11, "magnetic_order": "antiferromagnetic"}, "notes_on_the_results": {"notes": ["Every transition is moved up by 0.90 eV, which makes the least direct gap 3.20 eV, as in HSE06. The band gap in HSE06 is 3.16 eV, and without phonons nothing is absorbed between the two.", "The transition across r²SCAN+U's least direct gap is weak: its Kane energy 2|p|²/m is 0.10 eV, as a mean over polarisations (0.12 across c and 0.05 along c). The first transition at that point whose mean Kane energy is 1 eV or more lies 2.73 eV higher.", "Some polarisation reaches 1 per μm at 3.22 eV, and at 3.32 eV all of them do, a spread of 0.10 eV. By axis, it is first reached at 3.26 eV across c and 3.31 eV along c.", "Up to 10 eV, the mean ε₂, smoothed, has peaks of 1.9 at 3.6 eV, 2.8 at 4.5 eV, 5.6 at 6.4 eV and 4.7 at 7.2 eV.", "Sunlight (AM1.5G) offers 1.2 mA/cm² above the band gap of 3.16 eV, of which a film 500 nm thick on a mirror, with no reflection at its front, absorbs 0.9. With only the radiative loss of a perfect absorber with that gap, a film's efficiency would be 2.4%.", "The order of its spins splits polarisations that the given structure makes alike, so the spread of the onsets is unsure, and the birefringence may owe something to that order."]}, "run_times": {"this_property": ["HSE06 single point with band energies (20 atoms, 40 k-points, bands at 8 k-points, spin-polarised): 59 s on 16 vCPUs (AMD EPYC).", "r²SCAN+U single point with independent-particle optics, 2 runs (20 atoms, 256 k-points, spin-polarised): 50 s (1 k-point for the optics, 37 empty bands) and 50 min (62 empty bands) on 16 vCPUs (AMD EPYC).", "Together these used 14 vCPU-hours."]}}